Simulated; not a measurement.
{"formula": "Rb2PaUTe4", "space_group": "P2/m", "property": "plasma frequency and Fermi velocity", "method": {"name": "r²SCAN+rVV10", "program": "The DFT code and BoltzTraP2 26.3.1", "known_error": "In our tests on 28 metals, its plasma frequencies missed the measured ones by 13% in the median and were mostly too high, most of all in the magnets Fe and FeSn, at 1.7 and 2.6 times the measured."}, "notes": ["BoltzTraP2 interpolated the bands from 259 irreducible k-points. The sums over the Fermi surface are at 300 K, without spin–orbit coupling. The plasma frequency is Drude's, unscreened. All electrons are taken to have one mean free path λ, which isn't calculated. Correlations that make electrons heavier are left out.", "In reality an actinide's 5f bands are much changed by spin–orbit coupling and by correlation, which are left out, so these figures are only a rough guide wherever those bands reach the Fermi level.", "These are the figures of the magnetic order that is given, and can change much with that order.", "The remaining notes are on the crystal's structure and ground state.", "Few compounds of Pa have been made, so a missing competing phase is likelier than usual.", "A partly filled 5f shell has several states in r²SCAN, and a calculation can end in one that is up to 0.1 eV per atom above the lowest, with another gap and another ranking of the magnetic orders. In our tests, r²SCAN's volumes for metals with moments on uranium, plutonium or americium ran from 6% too small to 15% too large.", "The ground state's moments on protactinium and uranium are the spins alone, without the orbital moments that spin–orbit coupling brings. The real moments on protactinium and uranium, and their order, may be quite different, and in many such metals they vanish.", "DFT can miss strong correlation in the 5f bands of protactinium and uranium, so the real states at the Fermi level may be quite different.", "r²SCAN+rVV10 can give a metal moments that are too large, or that the real one lacks, and can choose the wrong order."], "caution": "Some of these results are doubtful; see the notes after them.", "values": {"plasma_frequency_eV": 0.93, "rms_fermi_velocity_1e5_m_per_s": 2.2, "resistivity_times_mean_free_path_1e-16_ohm_m2": 129, "lowest_plasma_frequency_eV": 0.13, "highest_plasma_frequency_eV": 1.31, "resistivity_times_mean_free_path_along_best_axis_1e-16_ohm_m2": 70.0, "resistivity_times_mean_free_path_along_worst_axis_1e-16_ohm_m2": null}, "structure": {"cell": {"a": 7.845, "b": 4.473, "c": 8.959, "beta": 106.51}, "sites": [["Rb", "1a", 0, 0, 0], ["Rb", "1e", 0.5, 0.5, 0], ["Pa", "1f", 0, 0.5, 0.5], ["U", "1g", 0.5, 0, 0.5], ["Te", "2m", 0.2351, 0, 0.7092], ["Te", "2n", 0.2606, 0.5, 0.2907]], "relaxed_in": "r²SCAN+rVV10", "starting_structure": "a calculated one from the Alexandria database"}, "ground_state": {"method": "r²SCAN+rVV10", "program": "dft", "energy_above_hull_meV_per_atom": 8, "magnetic_order": "antiferromagnetic", "kind_of_order_is_decided_in_this_method": false}, "notes_on_the_results": {"notes": ["The plasma frequency is 1.31 eV along a, 0.94 along b and 0.13 normal to the ab plane, with a root mean square of 0.93. On their own k-mesh, these sums have 0.26 states per eV and atom at the Fermi level.", "The resistivity times λ is 70.0 × 10⁻¹⁶ Ω m² along a, 114 along b and 6300 normal to the ab plane, with a harmonic mean of 129. A product of over 999 isn't given as a value, since it is only rough, and the k-mesh's noise can make it far too low.", "A plasma frequency under 0.2 eV may be mostly the k-mesh's noise.", "In this method it has few carriers, whose number rests on a slight overlap of the bands, so these figures are only rough.", "The remaining notes are on the crystal's structure and ground state.", "The magnetic order is undecided, since the lowest states are too close to rank with confidence.", "Spin–orbit coupling takes the ground state's density of states at the Fermi level from 0.29 to 0.37 per eV per atom."]}, "run_times": {"this_property": ["r²SCAN+rVV10 single point with band energies, 5 runs (16 atoms, 160 k-points, spin-polarised): from 4.5 min (bands at 44 k-points) to 14 min (bands at 320 k-points) on 16 vCPUs (Intel Xeon), summing to 39 min.", "BoltzTraP2, band interpolation and Boltzmann transport, 3 runs (16 atoms, 14 bands): from 2 s (44 irreducible k-points) to 3 s (259 irreducible k-points) on 4 vCPUs (AMD EPYC), summing to 7 s.", "Together these used 10 vCPU-hours."]}}